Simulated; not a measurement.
{"formula": "Ca2Mg(AsO4)2·2H2O", "space_group": "P2_1/c", "property": "spin–orbit splittings at the band edges", "method": {"name": "r²SCAN with spin–orbit coupling", "program": "dft", "known_error": "In our tests on 11 semiconductors with no atom heavier than tellurium, r²SCAN's split-off energies were typically 5% under the measured ones (in Carrier and Wei, arXiv:cond-mat/0403409), while its gaps are usually too narrow, and its spin splittings have had only one test against measurement (Sakano et al., arXiv:1205.3005)."}, "notes": ["The bands, and so the gap, were made self-consistent with spin–orbit coupling, with no atom moved.", "The crystal has an inversion, which with time reversal keeps every level twofold, so no band's spins are split.", "Coordinates of k are in the reciprocal axes of the conventional cell.", "The remaining notes are on the crystal's structure and ground state.", "The gap in r²SCAN is typically 20 to 30% too narrow, by our tests."], "structure": {"cell": {"a": 5.795, "b": 12.909, "c": 5.625, "beta": 107.7}, "sites": [["Ca", "4e", 0.4364, 0.1211, 0.7641], ["Mg", "2a", 0, 0, 0], ["H", "4e", 0.1008, 0.2071, 0.9989], ["H", "4e", 0.3007, 0.1497, 0.2005], ["As", "4e", 0.2173, 0.6209, 0.0691], ["O", "4e", 0.0559, 0.1757, 0.503], ["O", "4e", 0.1845, 0.1376, 0.0339], ["O", "4e", 0.2367, 0.5365, 0.8435], ["O", "4e", 0.2784, 0.5539, 0.3424], ["O", "4e", 0.4446, 0.7053, 0.0788]], "relaxed_in": "r²SCAN", "starting_structure": "a calculated one from the Materials Project"}, "values": {"r²SCAN_gap_without_the_coupling_eV": 4.95, "r²SCAN_gap_with_the_coupling_eV": 4.96, "valence_top_at": "zone-boundary point k = (0.5, 0, 0)", "conduction_bottom_at": "Γ", "valence_spin_splitting_meV": 0, "valence_spin_splitting_coefficient_α_eV_Å": 0, "conduction_spin_splitting_meV": 0, "conduction_spin_splitting_coefficient_α_eV_Å": 0}, "ground_state": {"method": "r²SCAN", "program": "dft", "energy_above_hull_meV_per_atom": 0, "magnetic_order": "none"}, "notes_on_the_results": {"notes": ["Without the coupling, neither edge is a threefold level that lies clear of the other bands, so no split-off energy is given."]}, "run_times": {"this_property": ["r²SCAN+SOC single point with band energies (38 atoms, 24 k-points, with a search for the band edges over many further k-points): 45 s on 16 vCPUs (Intel Xeon)."]}}